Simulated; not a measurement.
{"formula": "MoC", "space_group": "P6_3/mmc", "property": "relaxed structure and ground state", "method": {"name": "revPBE+D3", "program": "dft", "in_general": "The crystal is relaxed with density functional theory in a plane-wave PAW code, using revPBE+D3, with spin. That is revPBE, a GGA functional, with the D3(BJ) correction for dispersion forces. DFT starts from a learned potential's guess (PET-MAD or PET-OMat) where that lies near the starting structure, and from the starting structure too where the guess goes far. A few collinear magnetic orders are tried wherever a moment survives, and the relaxation keeps the starting symmetry unless such an order lowers it. All this is at 0 K, for perfectly ordered crystals, without zero-point energy, spin–orbit coupling or a Hubbard U."}, "values": {"volume_Å3_per_atom": 10.15, "density_g_per_cm3": 8.83, "formation_energy_eV_per_atom": 0.036, "band_gap_eV": 0.0, "magnetic_order": "none"}, "structure": {"cell": {"a": 2.965, "c": 10.671}, "sites": [["Mo", "4f", "1/3", "2/3", 0.6204], ["C", "2a", 0, 0, 0], ["C", "2c", "1/3", "2/3", 0.25]], "relaxed_in": "revPBE+D3", "starting_structure": "a calculated one from the Materials Project", "before_relaxation": {"space_group": "P6_3/mmc", "cell": {"a": 2.993, "c": 10.93}, "sites": [["Mo", "4f", "1/3", "2/3", 0.6212], ["C", "2a", 0, 0, 0], ["C", "2c", "1/3", "2/3", 0.25]]}}, "notes_on_the_results": {"notes": ["Relaxed MoC: space group P6_3/mmc, 8 atoms in the primitive cell, 10.15 Å³ per atom, 8.83 g/cm³", "Neighbours: Mo has 6 C (3 at 2.14 and 3 at 2.20 Å) and 10 Mo (1 at 2.76, 6 at 2.96 and 3 at 3.09 Å) [MoC₆ octahedron, angles 85 to 94°]. C1 has 6 Mo at 2.14 Å. C2 has 6 Mo at 2.20 Å.", "DFT ends in this structure both from the starting structure and from a learned potential's guess.", "Formation energy: 0.036 eV per atom, from bcc Mo (space group Im-3m) and graphite (space group P6_3/mmc).", "Magnetism: no moments. No lower state came from starting with parallel spins.", "Band gap (revPBE+D3): none, so it is a metal. The density of states at the Fermi level, averaged over about 0.1 eV, is 0.65 per eV per atom."]}, "run_times": {"this_calculation": ["The learned potential PET-MAD, first guess at the structure, which DFT may not use (8 atoms): 12 s on 4 vCPUs (AMD EPYC).", "revPBE+D3 single point, 6 runs (8 atoms): from 3 s (192 k-points, spin-polarised) to 4 s (1,445 k-points) on 4 vCPUs (AMD EPYC), summing to 20 s.", "revPBE+D3 relaxation, 3 runs (8 atoms): from 4 s (243 k-points, 5 steps) to 7 s (1,445 k-points, 6 steps) on 4 vCPUs (AMD EPYC), summing to 18 s.", "revPBE+D3 single point with band energies (8 atoms, 676 k-points, bands at 216 k-points): 6 s on 4 vCPUs (AMD EPYC).", "s-dftd3, D3 dispersion energies at several volumes (8 atoms): 1 s on 4 vCPUs (AMD EPYC).", "Together these used 3.8 vCPU-minutes."]}}